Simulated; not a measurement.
{"formula": "Tl3Cr2PaS6", "space_group": "C2/m", "property": "plasma frequency and Fermi velocity", "method": {"name": "r²SCAN", "program": "The DFT code and BoltzTraP2 26.3.1", "known_error": "In our tests on 28 metals, its plasma frequencies missed the measured ones by 13% in the median and were mostly too high, most of all in the magnets Fe and FeSn, at 1.7 and 2.6 times the measured."}, "notes": ["BoltzTraP2 interpolated the bands from 13006 irreducible k-points. The sums over the Fermi surface are at 300 K, without spin–orbit coupling. The plasma frequency is Drude's, unscreened. All electrons are taken to have one mean free path λ, which isn't calculated. Correlations that make electrons heavier are left out.", "In reality an actinide's 5f bands are much changed by spin–orbit coupling and by correlation, which are left out, so these figures are only a rough guide wherever those bands reach the Fermi level.", "These are the figures of the magnetic order that is given, and can change much with that order.", "The remaining notes are on the crystal's structure and ground state.", "Few compounds of Pa have been made, so a missing competing phase is likelier than usual.", "Without a U, r²SCAN can turn an insulating sulfide or selenide with moments into a metal, as r²SCAN did GaV₄S₈ in our tests, though most such metals had no gap in HSE06 either.", "r²SCAN can give a metal moments that are too large, or that the real one lacks, and can choose the wrong order."], "caution": "The crystal's structure or ground state is in some doubt; see the notes after the results.", "structure": {"cell": {"a": 6.214, "b": 10.821, "c": 8.806, "beta": 107.78}, "sites": [["Tl", "2a", 0, 0, 0], ["Tl", "4g", 0, 0.3244, 0], ["Cr", "4h", 0, 0.1665, 0.5], ["Pa", "2d", 0, 0.5, 0.5], ["S", "4i", 0.2118, 0, 0.6679], ["S", "8j", 0.2472, 0.1801, 0.3331]], "relaxed_in": "r²SCAN", "starting_structure": "a calculated one from the Alexandria database"}, "values": {"plasma_frequency_eV": 1.91, "rms_fermi_velocity_1e5_m_per_s": 3.05, "resistivity_times_mean_free_path_1e-16_ohm_m2": 57.0, "lowest_plasma_frequency_eV": 0.46, "highest_plasma_frequency_eV": 2.36, "resistivity_times_mean_free_path_along_best_axis_1e-16_ohm_m2": 38.2, "resistivity_times_mean_free_path_along_worst_axis_1e-16_ohm_m2": 620}, "ground_state": {"method": "r²SCAN", "program": "dft", "energy_above_hull_meV_per_atom": 26, "magnetic_order": "antiferromagnetic", "kind_of_order_is_decided_in_this_method": false}, "notes_on_the_results": {"notes": ["The plasma frequency is 2.36 eV along a, 2.27 along b and 0.46 normal to the ab plane, with a root mean square of 1.91. On their own k-mesh, these sums have 0.35 states per eV and atom at the Fermi level.", "The resistivity times λ is 38.2 × 10⁻¹⁶ Ω m² along b, 40.3 along a and 620 normal to the ab plane, with a harmonic mean of 57.0.", "The remaining notes are on the crystal's structure and ground state.", "The magnetic order is undecided, since the lowest states are too close to rank with confidence."]}, "run_times": {"this_property": ["r²SCAN single point with band energies, 57 runs (24 atoms, 192 k-points, spin-polarised): from 73 s (bands at 44 k-points) to 5.6 min (bands at 464 k-points) on 16 vCPUs, summing to 3.3 h.", "BoltzTraP2, band interpolation and Boltzmann transport, 5 runs (24 atoms, 18 bands): from 4 s (114 irreducible k-points) to 31 s (2,190 irreducible k-points) on 4 vCPUs, summing to 53 s.", "BoltzTraP2, band interpolation and Boltzmann transport, 2 runs (24 atoms, 18 bands): 94 s (6,013 irreducible k-points) and 8.3 min (13,006 irreducible k-points) on 32 vCPUs (AMD EPYC).", "Together these used 57 vCPU-hours."]}}